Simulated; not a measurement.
{"fragment": "SiH3", "formula": "SiH3", "covered_by": "acac*, 3 in the cell, or 1.9 a nm²", "abbreviations": {"acac": "acetylacetonate, C5H7O2"}, "face": "Ir(111)", "about": "Part of a network of reactions for the thermal atomic layer deposition of Ir on itself. The slab was cut from the crystal at rev-vdW-DF2's lattice (a = 3.859 Å), and is 11.1 Å thick, with its lowest 67% of atoms held. In rev-vdW-DF2's tests of this slab with Cl, CO and an adatom, a finer k-mesh than the energies' moved an energy of adsorption by up to 0.02 eV (1.0%), a wider cell (where the site was the same) by 0.05 eV (2.3%), and more held layers by 0.06 eV (2.9%), where the percentages are of those energies' mean size.", "method": "Plane-wave PAW DFT in our DFT code. rev-vdW-DF2 made the structures and vibrations, from starts that learned potentials proposed, and r²SCAN+rVV10, optB88-vdW and RPBE are single points on those structures. optB88-vdW is close kin to rev-vdW-DF2, so their agreement shows little. RPBE has no dispersion, so it binds large fragments too weakly, to the slab and to each other. A star marks what is adsorbed. Energies are electronic, with no zero-point energy unless they say so. PET-MAD ran with D3 dispersion. The slab is Ir150, with its lowest 100 atoms held, in a cell of 1.61 nm² by 30 Å, with a dipole correction. Its k-mesh is 2×2 shifted for structures and 3×3 shifted for energies, which are extrapolated from a Gaussian smearing of 0.2 eV. Each energy had a search for lower electronic states. rev-vdW-DF2's also tested for a magnet, and the other methods have spin only where it found one. In a bond or a structure the slab's atoms are marked (s) and the layer's (l), and z is from the slab's highest atom under the layer alone. Atoms count as bonded within 1.22 times the sum of their covalent radii plus 0.1 Å, and hollows of different stacking aren't told apart. Wavenumbers are with the slab held still, so by the reduced mass the stretch of a bond to one of its atoms is too low, by up to about half where that atom is much the lighter. The layer is held still too, so the stretch of a heavy atom's bond to one of its light atoms can be several times too low. The layer's copies are spectators, and whatever the equation names is added to them. Every structure has that same count, which stay whole on the slab but are arranged anew, and its energy is taken against the layer alone, as its own search arranged it, which needn't be the lowest way. What is added can squeeze the spectators into the rest of a small cell, which can cost more than on a wide face at this coverage. Only a metal atom that is added, bare or in a complex, may bond to spectators, and not if one of its ligands is their like. Any other bond to one counts as another species, and so as another step. Whether such a layer would form, or last at a process's temperature, isn't tested here.", "the_layer_alone_in_rev-vdW-DF2": {"copies_by_their_bonds": {"C to 1 Ir (×2); O to 1 Ir (×2)": 3}}, "known_errors": ["Against 9 binding energies of H, O and small molecules on Ru, Rh and Ir, derived from measurements, the mean absolute error was 0.33 eV (29% of the mean size) in rev-vdW-DF2, 0.49 (43%) in r²SCAN+rVV10, 0.33 (29%) in optB88-vdW and 0.29 (25%) in RPBE. In rev-vdW-DF2, all of them were too strong. RPBE's error is mostly that of NH₃ and two alkanes, which it binds too weakly or not at all. In rev-vdW-DF2, 7 differences between them of over 0.2 eV (0.61 on average) were 25% off, and 100% had the right sign. So rev-vdW-DF2 missed our pass mark (0.2 eV and 25%, with differences under 50% off and 85% right in sign). Trends between faces are barely tested. No measured case had a halogen, a precursor or a large ligand, or was on Mo or a compound.", "That check is of clean faces. Among spectators only two values were checked, water's binding among O on Ru and CO's barrier to burning among O on Rh (with 0.44 of a layer, against the measured 0.5), and the mean absolute error was 0.18 eV (20% of the mean size) in rev-vdW-DF2, 0.33 (37%) in r²SCAN+rVV10, 0.18 (21%) in optB88-vdW and 0.27 (30%) in RPBE. These are too few for a pass.", "A lower arrangement may exist. A fragment that is no step's reactant has seldom had such a start.", "Of 161 random states and tops on covered faces, a search twice as long from another seed found one lower by over 0.1 eV for 29 (18%), by 1.12 eV at most, and only a higher one for 25. It found one for 1 of the 2 that had none.", "In 14 random cases with no spin in the narrower cells, VASP's r²SCAN+rVV10 gave the saddles' heights over their two ends within 0.008 eV of this program's on average (1.0% of their mean size), and 0.04 eV at worst."], "search": "The learned potential PET-MAD relaxed 69 starts, and then 32 changes to the lowest. Some were set aside, as it broke up (31 starts); a spectator broke up (4 starts); it bonded to a spectator (2 starts). Another learned potential relaxed the lowest again. DFT relaxed 4 of the proposed structures.", "reaction": "SiH4(g) → SiH3* + 0.5 H2(g)", "its_energy_eV": {"covered": {"rev-vdW-DF2": -2.0, "r²SCAN+rVV10": -2.33, "optB88-vdW": -1.88, "RPBE": -1.24, "range": "1.09 eV, 59% of their mean size (0.45 eV without RPBE)", "signs": "agree"}}, "in_rev-vdW-DF2": {"bonded": "Si to 3 Ir; H to 1 Ir", "bonds_to_the_slab_Å": {"Si1–Ir(s)": [2.33, 2.42, 2.93], "H4–Ir(s)": [1.61]}, "own_bonds_Å": {"Si1–H2": 1.5, "Si1–H3": 1.51}, "bader_charge_e": 0.71, "bader_charges_e": {"Si1": 2.11, "H2": -0.63, "H3": -0.65, "H4": -0.13}, "work_function_eV": {"the_layer_alone": 4.07, "with_it": 4.06}, "wavenumbers_cm-1": "117 219 349 395 444 469 539 650 926 2052 2054 2087", "to_the_nearest_spectators_Å": ["H4–H(l) 2.47", "H3–H(l) 2.53", "Si1–O(l) 3.35"], "structure_Å": "Si1 0.00 0.00 1.92; H2 0.91 -0.53 2.99; H3 -1.17 0.59 2.67; H4 -0.75 -1.88 1.67; Ir(s) -0.56 -1.50 0.11; Ir(s) -1.91 0.89 -0.12; Ir(s) 0.86 0.94 -0.03; H(l) -1.31 -4.10 2.59; H(l) -3.45 1.66 2.92; O(l) 2.75 -1.91 1.88"}, "notes": ["So that value says nothing of the layer's effect, and isn't given."], "doubts": ["Some of these results are doubtful; see the notes after them."], "notes_on_the_results": {"doubts": ["SiH3* is 0.10 eV higher in rev-vdW-DF2 in the lowest pose found with no bond past the usual limit."]}, "run_times": ["a search for a fragment's layers with the learned potential PET-MAD (276 atoms): 7,503 s on 16 vCPUs (AMD EPYC).", "anneals by molecular dynamics, and relaxations with a learned potential, and not DFT (192 atoms): 112 s on one shared H100.", "relaxations with a learned potential, and not DFT, 2 runs (192 to 196 atoms): 2 to 3 s each on one shared H100.", "rev-vdW-DF2 relaxation of a slab in our DFT code, 8 runs (192 to 196 atoms): 407 to 1,060 s each on 16 vCPUs (AMD EPYC, Intel Xeon).", "a run of our DFT code that needed more memory, 3 runs (192 to 196 atoms): 279 to 617 s each on 16 vCPUs (AMD EPYC).", "rev-vdW-DF2 single point on a slab in our DFT code, with a search for lower electronic states, 3 runs (192 to 196 atoms): 653 to 841 s each on 32 vCPUs (AMD EPYC).", "a search for a fragment's poses with the learned potential PET-MAD (154 atoms): 442 s on 16 vCPUs (Intel Xeon).", "a search for a fragment's poses among spectators with the learned potential PET-MAD (196 atoms): 1,161 s on 16 vCPUs (AMD EPYC).", "r²SCAN+rVV10 single point on a slab in our DFT code, with a search for lower electronic states, 2 runs (192 to 196 atoms): 890 to 957 s each on 16 vCPUs (AMD EPYC).", "optB88-vdW single point on a slab in our DFT code, with a search for lower electronic states, 2 runs (192 to 196 atoms): 366 to 514 s each on 16 vCPUs (AMD EPYC, Intel Xeon).", "RPBE single point on a slab in our DFT code, with a search for lower electronic states, 2 runs (192 to 196 atoms): 160 to 283 s each on 16 vCPUs (AMD EPYC, Intel Xeon).", "rev-vdW-DF2 single point on a slab in our DFT code, with a search for lower electronic states (192 atoms): 160 s on 16 vCPUs (AMD EPYC).", "rev-vdW-DF2 force constants of an adsorbate by finite differences in our DFT code (196 atoms): 1,915 s on 16 vCPUs (Intel Xeon)."]}